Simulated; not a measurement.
{"formula": "LaNiAg", "space_group": "Cmcm", "property": "electric field gradients and quadrupole couplings", "method": {"name": "r²SCAN", "program": "our DFT code", "known_error": "In our tests on 74 crystals, 83 quadrupole couplings of various elements lay typically 10% from the measured ones, and within 25% four times in five, though small ones can be far off."}, "notes": ["The gradients are for atoms at rest. Vzz is the tensor's principal value of largest size. A coupling is the size of eQVzz/h, for the isotope's tabulated quadrupole moment Q (Stone, IAEA, INDC(NDS)-0833, 2021).", "The gradient at Ni is less sure than the known error says. In our repeats of gradients over 0.3 × 10²¹ V/m² that passed our other checks, our DFT code's and VASP's sizes differed by over a quarter at 17 of 48 sites of Ni and 12 of 44 of Ir, against 4% of all others."], "caution": "Some of these results are doubtful; see the notes after them.", "values": {"sites": {"La": {"Vzz_1e21_V_per_m2": 3.62, "asymmetry": 0.21, "Vzz_axis": "along c", "isotope": "139La", "quadrupole_coupling_size_MHz": 18.0, "highest_NQR_line_MHz": 3.85}, "Ni": {"Vzz_1e21_V_per_m2": 5.26, "asymmetry": 0.48, "isotope": "61Ni", "quadrupole_coupling_size_MHz": 20.6, "highest_NQR_line_MHz": 10.7}, "Ag": {"Vzz_1e21_V_per_m2": -2.69, "asymmetry": 0.34}}}, "structure": {"cell": {"a": 3.832, "b": 17.043, "c": 3.904}, "sites": [["La", "4c", 0, 0.1019, 0.25], ["Ni", "4c", 0, 0.4582, 0.25], ["Ag", "4c", 0, 0.2898, 0.25]], "relaxed_in": "r²SCAN", "starting_structure": "a calculated one from the Alexandria database"}, "ground_state": {"method": "r²SCAN", "program": "our DFT code", "energy_above_hull_meV_per_atom": 19, "magnetic_order": "none"}, "notes_on_the_results": {"notes": ["At Ni and Ag, a coarser mesh of k-points may change the gradient by up to a quarter, or by 0.04 × 10²¹ V/m² where it is small."]}, "run_times": {"this_property": ["Our DFT code, r²SCAN single point with electric field gradients (6 atoms, 3,264 k-points): 23 s on 16 vCPUs (AMD EPYC).", "Our DFT code, r²SCAN single point with electric field gradients (6 atoms, 1,440 k-points): 40 s on 4 vCPUs (AMD EPYC).", "Together these used 8.8 vCPU-minutes."]}}